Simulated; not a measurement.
{"formula": "UBi", "space_group": "R-3m", "property": "optical response and colour of a metal", "method": {"name": "r²SCAN+rVV10", "program": "dft", "known_error": "In our tests on 21 metals, its reflectance near 633 nm missed the measured one by 4 percentage points in the median, but by 19 to 28 in copper, TiN and AuAl₂, and in an earlier test by 38 in VN."}, "notes": ["The spectrum is that of independent particles, without local fields or spin–orbit coupling. The free electrons' damping isn't calculated, but taken as 0.1 eV. The transitions between bands are smeared by 0.1 eV, and their lifetimes, which would smooth peaks and dips, are left out.", "A reflectance is a flat surface's at normal incidence, and the colour is that of its mirror reflection in daylight. They and ε are means over polarisations. The film is free-standing and has that mean ε, and the sunlight is AM1.5G. The sphere is far smaller than the wavelength, and a value for a range is a mean over photon energy. The dip is the lowest clear local minimum from 390 to 750 nm, and its place is only rough.", "The lowest plasmon is taken as the first energy at which ε₁ rises through zero with an ε₂ under 2, or under 5 if that zero is sharp. The strongest peak of energy loss can lie far higher. Over 8 eV ε₁ often grazes zero, so the plasmon can be many eV wide, and another zero could have counted. Its energy hasn't been tested against measurement.", "The remaining notes are on the crystal's structure and ground state.", "A partly filled 5f shell has several states in r²SCAN, and a calculation can end in one that is up to 0.1 eV per atom above the lowest, with another gap and another ranking of the magnetic orders. In our tests, r²SCAN's volumes for metals with moments on uranium ran from 4% too small to 7% too large. An order of the 5f electrons can distort a crystal far more here than it really does: in our tests it strained a cubic one by 3.5%.", "DFT can miss strong correlation in the 5f bands of uranium, so the real states at the Fermi level may be quite different.", "r²SCAN+rVV10 can give a metal moments that are too large, or that the real one lacks, and can choose the wrong order."], "caution": "The crystal's structure or ground state is in some doubt; see the notes after the results.", "structure": {"cell": {"a": 4.443, "c": 11.601}, "sites": [["U", "3a", 0, 0, 0], ["Bi", "3b", 0, 0, 0.5]], "relaxed_in": "r²SCAN+rVV10", "starting_structure": "a measured one from the Crystallography Open Database"}, "values": {"unscreened_plasma_energy_of_free_electrons_eV": 1.97, "least_unscreened_plasma_energy_over_polarisations_eV": 1.77, "polarisation_of_plasmon_and_onset": "across c", "lowest_plasmon_eV": 10.58, "interband_onset_eV": null, "reflectance_percent": {"450 nm": 38, "550 nm": 38, "633 nm": 37, "650 nm": 37}, "permittivity_at_633_nm": {"ε1": 8.2, "ε2": 10}, "dip_in_reflectance": {"wavelength_nm": 620, "reflectance_percent": 37}, "interband_ε2": {"0.5 eV": 25, "0.75 eV": 17, "1 eV": 13, "1.25 eV": 12, "1.5 eV": 12, "2 eV": 10, "3 eV": 12, "5 eV": 12}, "colour_CIELAB": {"L*": 68, "a*": 0, "b*": -1, "C*": 1}, "sunlight_absorbed_by_an_opaque_piece_percent": 60, "daylight_through_a_10_nm_film_percent": 37, "width_of_hyperbolic_range_eV": 0.0, "absorption_of_a_small_sphere_in_water_um2_per_um3": {"400 to 700 nm": 12, "700 to 1350 nm": 5.9}, "mean_interband_ε2_from_800_to_2500_nm": 15}, "ground_state": {"method": "r²SCAN+rVV10", "program": "dft", "energy_above_hull_meV_per_atom": 0, "magnetic_order": "ferromagnetic", "kind_of_order_is_decided_in_this_method": false}, "notes_on_the_results": {"notes": ["The free electrons' plasma energy is 1.97 eV (2.1 across c and 1.8 along c). The plasmon is given for light polarised across c, where the crystal conducts best. That polarisation's ε₁ first rises through zero at 0.53 eV, but with an ε₂ of 29 that is too damped to count as a plasmon. The lowest zero that is sharp, or has little loss, is the plasmon at 10.58 eV.", "Up to 8 eV, the mean ε₂ of the transitions between bands has a local peak of 13 at 4.6 eV. For light polarised across c, the ε₂ of the transitions between bands is already over 1 at 0.3 eV, the lowest energy that is looked at, so no onset is given. A clear window, in which it stays under 1 just above the plasmon, is looked for only where the plasmon lies under 5 eV.", "At 633 nm, depending on the polarisation, it reflects 36% across c and 39% along c, a contrast of 3 points.", "The absorption of a small sphere of it in water has no strong, clear peak between 0.5 and 5 eV, but rises to 44 μm² per μm³ by 5 eV. The sphere's plasmon needs ε₁ near −3.5 and a small ε₂.", "From 4.77 eV to 4.91 eV, ε₁ is negative for one polarisation and positive for another, and that is the widest of several such stretches. But to count as hyperbolic it has to be larger in size than ε₂ in both, and no such range is 0.05 eV wide. Within that stretch it comes nearest at 4.85 eV, where ε is −0.48 + 11i across c and 0.71 + 15i along c.", "These are the figures of the magnetic order that is given, and can change much with that order. The plasma energy and colour can be far off if the moments are false. Correlation, which makes the electrons of a narrow f band heavier, is left out, so the real plasma energies are probably lower. r²SCAN+rVV10 misplaces the f levels of uranium, so the transitions from or to them are unreliable.", "The remaining notes are on the crystal's structure and ground state.", "The crystal's relaxation began in space group Fm-3m with 2 atoms in the primitive cell, and didn't keep that symmetry.", "The ground state's moments on uranium are the spins alone, without the orbital moments that spin–orbit coupling brings. The real moments on uranium, and their order, may be quite different, and in many such metals they vanish.", "The magnetic order is undecided, since an order that lay near or below parallel spins in rougher runs has no final run on this structure.", "Spin–orbit coupling takes the ground state's density of states at the Fermi level from 0.19 to 0.24 per eV per atom."]}, "run_times": {"this_property": ["r²SCAN+rVV10 single point with independent-particle optics (2 atoms, 15×15×15 k-mesh, 31 empty bands, spin-polarised): 37 min on 4 vCPUs (AMD EPYC)."]}}